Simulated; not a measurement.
{"formula": "HfAl3", "space_group": "Pm-3m", "property": "phonon spectrum", "method": {"name": "harmonic phonons by finite displacements in r²SCAN", "program": "The DFT code for the forces and phonopy 4.13 for the interpolation, with our own scripts for the force constants and sums", "known_error": "In our tests on crystals that r²SCAN makes metals without moments, the entropy at 298 K was typically 2% from the measured one and at worst 13% too low (13 crystals), the highest optical frequency at Γ, without any longitudinal shift, typically 4% and at worst 14% (14), and the zone's boundary wasn't tested."}, "notes": ["The force constants are from frozen waves at 10 distinct wavevectors, on a superlattice that is at least 16 Å across.", "The electrons are smeared by 0.15 eV, which weakens any anomaly that comes from the Fermi surface.", "The sums over the modes are given whether or not the crystal survives to each temperature, and leave out anharmonicity, thermal expansion and the electrons' part.", "The k-points can move a metal's low modes far: in our tests a denser mesh raised one by half in one metal, and made a large imaginary one real in another.", "An instability that the Fermi surface causes between the calculated wavevectors could be missed, as could a weak one to a uniform strain.", "The Debye temperature is that of a Debye spectrum with the same mean frequency, and can lie far from the usual one, which rests on the sound waves.", "The dispersion's lines are in the reciprocal axes of the conventional cell, and run from Γ up to the wave that doubles the primitive cell. A point with * is interpolated, which is least sure for the lowest branches, and can make a real mode imaginary.", "The values leave out spin–orbit coupling."], "caution": "The crystal's structure or ground state is in some doubt; see the notes after the results.", "structure": {"cell": {"a": 4.062}, "sites": [["Hf", "1a", 0, 0, 0], ["Al", "3c", 0, 0.5, 0.5]], "relaxed_in": "r²SCAN", "starting_structure": "a calculated one from the Open Quantum Materials Database"}, "values": {"has_imaginary_modes": false, "highest_frequency_cm-1": 345, "optical_frequencies_at_gamma_cm-1": [207, 207, 207, 295, 295, 295, 327, 327, 327], "frequencies_at_zone_boundary_cm-1": {"M": [106, 106, 133, 169, 231, 239, 253, 281, 281, 311, 311, 345], "X": [112, 112, 122, 195, 195, 224, 295, 297, 297, 300, 300, 307], "R": [115, 115, 115, 156, 156, 266, 266, 266, 284, 340, 340, 340]}, "dispersion_cm-1": {"(ζ, 0, 0)": {"ζ = 0": [0, 0, 0, 207, 207, 207, 295, 295, 295, 327, 327, 327], "ζ = 1/8*": [36, 36, 54, 202, 206, 206, 294, 294, 296, 324, 324, 324], "ζ = 1/4": [71, 71, 96, 197, 201, 201, 293, 293, 300, 314, 315, 315], "ζ = 3/8*": [100, 100, 116, 197, 197, 212, 294, 294, 302, 304, 306, 306], "ζ = 1/2": [112, 112, 122, 195, 195, 224, 295, 297, 297, 300, 300, 307]}, "(ζ, ζ, 0)": {"ζ = 0": [0, 0, 0, 207, 207, 207, 295, 295, 295, 327, 327, 327], "ζ = 1/8*": [45, 51, 79, 200, 202, 205, 293, 293, 297, 320, 321, 322], "ζ = 1/4": [79, 97, 124, 189, 205, 211, 282, 287, 302, 305, 315, 320], "ζ = 3/8*": [98, 115, 125, 177, 219, 236, 261, 282, 291, 307, 313, 334], "ζ = 1/2": [106, 106, 133, 169, 231, 239, 253, 281, 281, 311, 311, 345]}, "(ζ, ζ, ζ)": {"ζ = 0": [0, 0, 0, 207, 207, 207, 295, 295, 295, 327, 327, 327], "ζ = 1/8*": [57, 57, 95, 200, 200, 203, 291, 295, 295, 319, 319, 319], "ζ = 1/4": [99, 99, 125, 189, 189, 234, 283, 284, 284, 318, 318, 320], "ζ = 3/8*": [115, 115, 117, 170, 170, 265, 268, 268, 270, 332, 332, 332], "ζ = 1/2": [115, 115, 115, 156, 156, 266, 266, 266, 284, 340, 340, 340]}}, "density_of_states": {"bin_width_cm-1": 20, "percent_of_modes": [0, 0, 1, 2, 4, 14, 5, 0, 3, 9, 6, 3, 4, 9, 15, 17, 9, 0]}, "mean_frequency_cm-1": 228, "mean_frequency_by_element_cm-1": {"Hf": 122, "Al": 263}, "debye_temperature_of_the_mean_frequency_K": 437, "widest_gap_cm-1": 23, "branch_groups": [{"branches": 3, "range_cm-1": [0, 133], "kinetic_energy_percent": {"Hf": 90}}, {"branches": 9, "range_cm-1": [156, 345], "kinetic_energy_percent": {"Al": 97}}], "zero_point_energy_meV_per_atom": 42.4, "vibrational_free_energy_meV_per_atom": {"50 K": 42, "100 K": 40, "200 K": 27, "298 K": 5, "600 K": -105, "1000 K": -310}, "vibrational_entropy_J_per_K_mol_atoms": {"50 K": 1.6, "100 K": 6.6, "200 K": 17.7, "298 K": 26.1, "600 K": 42.5, "1000 K": 55.1}, "isochoric_heat_capacity_J_per_K_mol_atoms": {"50 K": 3.9, "100 K": 11.5, "200 K": 19.7, "298 K": 22.3, "600 K": 24.3, "1000 K": 24.7}, "isochoric_specific_heat_at_298_K_J_per_g_K": 0.344, "mean_on_site_force_constant_N_per_m": {"Hf": 186, "Al": 115}, "rms_displacement_along_one_axis_at_298_K_Å": {"Hf": 0.063, "Al": 0.077}, "rms_displacement_along_one_axis_at_0_K_Å": {"Hf": 0.029, "Al": 0.051}}, "ground_state": {"method": "r²SCAN", "program": "dft", "energy_above_hull_meV_per_atom": 30, "magnetic_order": "none"}, "notes_on_the_results": {"notes": ["The zone's boundary is listed only where a wave doubles the cell. The softest mode there has 93% of its kinetic energy on Hf. Hf moves furthest.", "The remaining notes are on the crystal's structure and ground state.", "The crystal lies 30 meV per atom above another structure of this formula, one from the Materials Project in space group I4/mmm."]}, "run_times": {"this_property": ["r²SCAN single point (4 atoms, 2,048 k-points): 10 s on 4 vCPUs (Intel Xeon).", "r²SCAN single point, 17 runs: from 11 s (8 atoms, 1,024 k-points) to 3.3 min (16 atoms, 512 k-points) on 16 vCPUs, summing to 25 min.", "phonopy, phonon spectrum and thermal properties from given force constants (4 atoms): 2 s on 4 vCPUs (Intel Xeon).", "phonopy, phonon density of states from given force constants (4 atoms): 2 s on 4 vCPUs (Intel Xeon).", "phonopy, phonon dispersion from given force constants (4 atoms): 1 s on 4 vCPUs (Intel Xeon).", "Together these used 6.7 vCPU-hours."]}}